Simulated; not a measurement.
{"formula": "TbAg3(CN)6·3H2O", "space_group": "P6_3/mcm", "property": "orbital make-up of the electronic states", "method": {"name": "r²SCAN+rVV10, with Löwdin's projections of the states", "program": "our DFT code", "known_error": "In our tests on 61 crystals, our DFT code and VASP agreed within 0.05 eV on a centre and 1 point on a share nine times in ten, but another choice of orbitals often changes a share by 10 to 60% of itself, and typically moves a centre by 0.1 eV, or by 0.3 for an early metal's d and 0.7 for a metal's p."}, "notes": ["Our DFT code projects the states on free atoms' orbitals, made orthogonal by Löwdin's method, and our own script averages over energy, so counts and shares are approximate.", "A shell's centre is the mean energy of the middle 80% of its filled states, over all its element's atoms, and its marks are the means around their 10% and 90% points. Its count includes its share of the bonds, so a formally empty shell has one too.", "What a shell has below the lowest energy that is counted, as in the 2s bands of N, O and F, is left out, so its count can be short.", "Energies are from the valence-band top, and states are counted down to −12 eV. A shell may have gaps between its marks, so its centre is a mean and needn't be a level. Weight in a distant band can pull a mark far out, and the centre too.", "The shares of the highest filled and the lowest empty state are means over any states that are degenerate with them. Those within 0.3 eV can differ, since a flatter band nearby can outweigh that state.", "The d shell of Tb is wide enough to take in part of the neighbours' states, so its weight in the filled states can be too high.", "The remaining notes are on the crystal's structure and ground state.", "Tb is calculated as trivalent, with its 4f electrons held in the core, so their moment and levels are left out. Its PAW file is pslibrary's, regenerated with an added f projector that was set by agreement with VASP.", "Tb's filled 4f level can really lie above the anions' bands, and narrow the gap greatly.", "r²SCAN+rVV10 puts Cu's and Ag's filled d levels too high, so such a compound's gap is typically 0.6 to 1.1 eV too narrow, and can close."], "caution": "Some of these results are doubtful; see the notes after them.", "structure": {"cell": {"a": 6.311, "c": 18.861}, "sites": [["Ag", "6f", 0.5, 0, 0], ["Tb", "2a", 0, 0, 0.25], ["C", "12k", 0.3506, 0, 0.0961], ["O", "6g", 0.6261, 0, 0.25], ["N", "12k", 0.2669, 0, 0.1509], ["H", "12k", 0.4659, 0, 0.7088]], "relaxed_in": "r²SCAN+rVV10", "starting_structure": "a measured one from the Crystallography Open Database"}, "values": {"filled_shells": {"Ag 4d": {"electrons_per_atom": 9.7, "centre_eV": -3.27, "lower_mark_eV": -5.2, "upper_mark_eV": -1.9}, "Tb 5d": {"electrons_per_atom": 1.3, "centre_eV": -4.9, "lower_mark_eV": -6.8, "upper_mark_eV": -3.1}, "C 2p": {"electrons_per_atom": 2.5, "centre_eV": -3.73, "lower_mark_eV": -6.6, "upper_mark_eV": -2.2}, "O 2p": {"electrons_per_atom": 5.0, "centre_eV": -5.1, "lower_mark_eV": -8.6, "upper_mark_eV": -2.2}, "N 2p": {"electrons_per_atom": 3.6, "centre_eV": -3.72, "lower_mark_eV": -6.2, "upper_mark_eV": -2.3}, "H 1s": {"electrons_per_atom": 0.4, "centre_eV": -8.07, "lower_mark_eV": -8.7, "upper_mark_eV": -5.3}}, "shares_within_0.3_eV_of_the_valence_band_top_percent": {"Ag 4d": 48, "C 2p": 14, "N 2p": 4, "Tb 5d": 1, "the rest": 33}, "shares_within_0.3_eV_of_the_conduction_band_bottom_percent": {"N 2p": 27, "C 2p": 25, "Ag 4d": 2, "the rest": 46}, "shares_of_the_highest_filled_state_percent": {"Ag 4d": 49, "C 2p": 15, "N 2p": 4, "the rest": 31}, "shares_of_the_lowest_empty_state_percent": {"N 2p": 29, "C 2p": 24, "the rest": 47}}, "ground_state": {"method": "r²SCAN+rVV10", "program": "our DFT code", "energy_above_hull_meV_per_atom": 321, "magnetic_order_without_4f_moments": "none"}, "notes_on_the_results": {"notes": ["The rest of the states lies in shells that aren't named, such as most elements' outer s, or in no orbital, as between the atoms. At the conduction-band bottom it is so large that the named shells are a poor description. Most metals' empty p shells aren't projected on, so their neighbours' counts and shares take in part of that weight.", "The remaining notes are on the crystal's structure and ground state.", "Its volume ends 8% smaller than in the measured structure from which it began."]}, "run_times": {"this_property": ["Our DFT code, r²SCAN+rVV10 single point with density of states (50 atoms, 75 k-points, 300-point k-mesh for the density of states): 45 s on 16 vCPUs (AMD EPYC)."]}}